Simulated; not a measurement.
{"material": "amorphous SiO₂/largely crystalline HfO₂ with an oxide layer of 50% Ca and 50% Ta", "family": "dipole layers between amorphous silica and largely crystalline hafnia", "design": {"dopant": "Ta", "codopant": "Ca", "share": 50}, "added_cations_1e14_per_cm2": {"Ca": 3.63, "Ta": 3.63}, "method": "Learned potentials made this structure. NEP89 quenched the two films, and PET-MAD relaxed them, and then, with every mass set to 25 u, melted the middle of the stack at 5000 K, held it at 3200 K for 4.5 ps, cooled it to 1400 K in 9 ps and then to 100 K, and relaxed it. r²SCAN at 500 eV (PAW, Γ point, dipole correction) then relaxed it for up to 12 steps, towards 0.12 eV/Å. Atoms tagged 0 stayed where the potentials put them, and those tagged 2 moved as one body. The undoped stacks' and crystalline oxides' values were calculated beforehand in the DFT code, with the same PAW files. A threshold shift is the vacuum step of a blank, which is the same stack with a layer of HfO₂, less this stack's.", "check_against_measurements": "This method missed its check: for six elements, differences between mean shifts were 0.32 V off, where 0.25 was allowed and predicting no change gives 0.44. That supports a large change's direction, and not its size. The other quantities are unchecked. No measured shift was compared for Ca.", "limits": "There is no silicon channel, gate metal or fixed charge, and the layer was put at the interface by hand. The potentials have no explicit long-range electrostatics. PET-MAD's energies favour large dipoles more than r²SCAN's do, so it probably exaggerates differences between layers. The slab's free faces can set its gap. The melt's height is fixed by an assumed volume for each oxide, which the added thickness mostly repeats.", "note": "This is one small glass. Its step scatters from glass to glass by 0.6 to 1.2 V, depending on the layer, so only the mean of many is a prediction. A state's shares are as the DFT code divides it among the atoms, and another division would give other shares.", "zero_of_the_shifts": "The blank only adds HfO₂ to HfO₂, which should shift nothing, yet its vacuum step lies 0.26 ± 0.05 V from that of the stack with no layer, for an unknown cause. So the zero of these shifts is unsure by about that much, and those from the blank were mostly more negative than the measured ones.", "threshold_shift_of_all_cells_V": {"mean": -0.554, "standard_error": 0.076, "cells": 128, "mean_from_the_stack_with_no_layer": -0.289}, "r2SCAN": {"vacuum_step_hafnia_less_silica_eV": -1.361, "slab_gap_eV": 3.948, "highest_filled_state_shares": {"Si": 0.0, "O": 0.94, "Hf": 0.05, "Ca": 0.0, "Ta": 0.0}, "lowest_empty_state_shares": {"Si": 0.01, "O": 0.35, "Hf": 0.11, "Ca": 0.02, "Ta": 0.53}, "threshold_shift_V": -0.492, "largest_force_left_eV_per_angstrom": 0.077, "dopants": {"Ca": {"effective_coordination_number": 4.82, "oxygen_bond_angstrom": 2.331, "share_of_its_oxygens_on_Si": 0.58, "share_of_its_oxygens_on_Hf": 0.42}, "Ta": {"effective_coordination_number": 4.58, "oxygen_bond_angstrom": 1.909, "share_of_its_oxygens_on_Si": 0.26, "share_of_its_oxygens_on_Hf": 0.53}}, "Si_O_Si_bridges": 43, "oxygens_on_one_Si": 10, "O_O_bonds": 0}, "structure_from_the_learned_potentials": {"cell_angstrom": [10.5, 10.5, 29.0], "elements": "Si Si Si O O O O O Si O O O O O O O O O Si O Si O O O Si O O O O O Si O Si O O Si Si O Si Si Si O O O Si O O O Si O O Si O Si Si O O O O O O O O Si O O O Si Si O Si Si Hf O O Hf Hf O Hf O O O O O O Hf O Hf O Hf Hf O O Hf Hf O O O O Hf O O Hf O O O O Hf Hf Hf O Hf O O O O O Hf O O O O O Hf O Hf Hf O Hf O O O Hf O Hf O O O O O Hf O O O Ca O O O O Ta O O O O Ta Ta Ta O Ca Ca O O O O Ca O", "tags": "1010001100100101101101001010101101011000111101100110110100011001010110001221222122211212222212121222111211211122111121211121212211112222212111211111111111111111111111", "positions_angstrom": [[6.014, 9.332, 10.654], [5.356, 6.507, 5.812], [5.536, 1.566, 9.157], [4.18, 5.397, 5.651], [1.628, 4.806, 5.58], [1.114, 8.47, 7.746], [4.829, 2.21, 10.519], [5.166, 4.287, 12.195], [8.049, 5.33, 6.024], [6.78, 2.412, 8.477], [9.464, 1.748, 12.964], [6.089, 2.103, 5.96], [2.906, 4.525, 7.876], [2.723, 3.377, 11.576], [0.042, 10.028, 5.948], [8.116, 3.451, 11.458], [3.006, 6.502, 20.11], [6.75, 5.894, 5.219], [3.082, 5.553, 9.083], [7.15, 9.178, 11.707], [1.043, 8.726, 6.154], [5.588, 8.088, 9.666], [2.514, 9.02, 5.595], [9.442, 9.755, 8.28], [0.743, 1.67, 9.401], [4.476, 9.098, 7.498], [4.474, 6.757, 11.822], [7.927, 3.803, 6.532], [0.725, 10.268, 12.668], [8.487, 1.21, 6.729], [8.211, 5.009, 10.986], [1.211, 3.222, 9.403], [0.017, 8.71, 8.904], [8.961, 5.898, 12.086], [3.513, 2.834, 5.938], [1.469, 4.016, 10.757], [9.508, 2.622, 11.602], [0.571, 7.324, 5.494], [4.574, 1.642, 6.312], [4.758, 7.742, 8.332], [3.738, 1.539, 14.705], [1.874, 0.739, 9.966], [6.042, 0.143, 9.708], [4.613, 9.438, 11.654], [0.358, 5.767, 5.933], [9.866, 1.677, 10.342], [0.617, 8.882, 10.43], [5.62, 6.753, 7.395], [9.351, 6.058, 8.458], [1.903, 5.5, 10.225], [8.982, 4.954, 9.564], [4.083, 9.208, 5.918], [4.462, 5.102, 9.816], [4.017, 8.132, 12.471], [9.804, 0.37, 7.152], [9.615, 7.415, 9.224], [4.896, 7.964, 5.193], [0.142, 5.61, 7.554], [4.504, 1.344, 7.916], [4.149, 2.027, 13.123], [0.108, 7.769, 13.03], [0.369, 1.413, 7.856], [4.37, 0.25, 5.494], [5.255, 5.527, 11.149], [9.456, 5.36, 5.197], [2.426, 8.438, 12.354], [3.315, 7.041, 8.499], [0.822, 8.787, 12.015], [4.275, 3.016, 11.833], [8.207, 6.273, 7.344], [3.06, 4.377, 6.252], [7.349, 2.369, 6.941], [8.167, 2.077, 19.647], [9.95, 5.266, 23.751], [6.453, 8.073, 23.806], [9.959, 6.797, 17.297], [1.203, 9.224, 23.375], [9.952, 0.016, 23.752], [8.201, 3.973, 23.38], [6.401, 1.112, 20.204], [1.202, 7.754, 21.985], [1.2, 5.23, 21.793], [2.95, 5.266, 23.746], [0.458, 5.046, 17.703], [8.083, 1.028, 17.939], [2.952, 1.39, 22.276], [3.369, 2.596, 15.885], [8.204, 9.223, 23.379], [6.449, 2.823, 23.807], [6.451, 1.387, 22.282], [1.201, 3.974, 23.374], [8.199, 2.502, 21.993], [4.537, 8.18, 14.0], [2.952, 6.64, 22.276], [6.536, 7.518, 18.172], [4.71, 10.479, 21.794], [4.972, 3.835, 17.961], [2.953, 8.076, 23.802], [4.707, 5.23, 21.795], [4.702, 3.974, 23.377], [5.263, 8.884, 18.848], [10.467, 10.068, 18.315], [3.12, 7.945, 18.521], [8.202, 7.753, 21.99], [2.763, 9.636, 19.443], [9.905, 6.326, 20.062], [8.201, 5.227, 21.796], [3.391, 2.542, 17.989], [1.202, 0.588, 19.486], [8.221, 5.123, 19.696], [4.704, 7.754, 21.988], [9.949, 1.388, 22.279], [7.848, 5.246, 14.511], [6.443, 6.421, 19.93], [10.254, 8.521, 16.184], [9.407, 3.634, 19.44], [8.201, 10.478, 21.797], [4.299, 6.883, 15.624], [6.451, 5.264, 23.754], [9.94, 1.266, 20.236], [5.137, 0.779, 15.076], [1.232, 7.268, 18.339], [1.2, 10.479, 21.792], [6.437, 1.28, 16.612], [9.955, 8.075, 23.802], [4.708, 0.118, 19.716], [4.705, 9.224, 23.377], [1.199, 2.503, 21.985], [1.228, 5.458, 19.515], [7.078, 3.095, 16.186], [6.785, 3.742, 19.801], [7.484, 10.227, 15.911], [6.453, 6.637, 22.28], [4.702, 2.504, 21.987], [9.951, 6.639, 22.278], [6.452, 0.014, 23.755], [2.953, 0.016, 23.745], [3.315, 8.392, 16.6], [2.95, 2.826, 23.8], [7.999, 5.709, 17.666], [4.734, 4.998, 19.497], [3.175, 1.493, 20.053], [9.952, 2.825, 23.804], [4.565, 6.451, 17.994], [1.663, 8.425, 14.97], [8.046, 7.97, 14.175], [2.446, 0.555, 14.36], [6.786, 5.73, 10.783], [10.108, 0.586, 15.622], [9.145, 6.649, 13.816], [5.117, 5.007, 15.323], [10.167, 6.112, 15.383], [0.983, 2.861, 14.347], [6.351, 7.046, 16.246], [6.826, 4.964, 15.983], [0.429, 1.191, 14.092], [9.193, 9.929, 16.978], [1.546, 1.813, 18.011], [6.575, 9.566, 13.862], [1.444, 4.516, 15.681], [2.81, 4.123, 19.243], [2.553, 6.31, 15.038], [4.854, 1.064, 17.896], [8.382, 8.334, 17.919], [2.862, 0.441, 11.765], [0.188, 3.793, 11.72]]}, "structure_after_r2SCAN": {"cell_angstrom": [10.5, 10.5, 29.0], "elements": "Si Si Si O O O O O Si O O O O O O O O O Si O Si O O O Si O O O O O Si O Si O O Si Si O Si Si Si O O O Si O O O Si O O Si O Si Si O O O O O O O O Si O O O Si Si O Si Si Hf O O Hf Hf O Hf O O O O O O Hf O Hf O Hf Hf O O Hf Hf O O O O Hf O O Hf O O O O Hf Hf Hf O Hf O O O O O Hf O O O O O Hf O Hf Hf O Hf O O O Hf O Hf O O O O O Hf O O O Ca O O O O Ta O O O O Ta Ta Ta O Ca Ca O O O O Ca O", "tags": "1010001100100101101101001010101101011000111101100110110100011001010110001221222122211212222212121222111211211122111121211121212211112222212111211111111111111111111111", "positions_angstrom": [[6.169, 9.316, 10.561], [5.356, 6.507, 5.812], [5.572, 1.53, 9.124], [4.18, 5.397, 5.651], [1.628, 4.806, 5.58], [1.114, 8.47, 7.746], [4.891, 2.14, 10.498], [5.231, 4.278, 12.136], [8.049, 5.33, 6.024], [6.78, 2.412, 8.477], [9.618, 1.762, 12.995], [6.089, 2.103, 5.96], [2.906, 4.525, 7.876], [2.812, 3.307, 11.525], [0.042, 10.028, 5.948], [8.218, 3.458, 11.496], [3.392, 6.657, 19.948], [6.75, 5.894, 5.219], [3.139, 5.543, 9.076], [7.352, 9.163, 11.561], [1.043, 8.726, 6.154], [5.652, 8.07, 9.624], [2.514, 9.02, 5.595], [9.442, 9.755, 8.28], [0.787, 1.661, 9.387], [4.476, 9.098, 7.498], [4.544, 6.749, 11.731], [7.927, 3.803, 6.532], [0.895, 10.286, 12.612], [8.487, 1.21, 6.729], [8.305, 5.003, 10.979], [1.267, 3.208, 9.388], [0.017, 8.71, 8.904], [9.122, 5.929, 11.992], [3.513, 2.834, 5.938], [1.557, 3.987, 10.742], [9.611, 2.625, 11.626], [0.571, 7.324, 5.494], [4.574, 1.642, 6.312], [4.758, 7.742, 8.332], [3.97, 1.482, 14.627], [1.926, 0.717, 9.911], [6.148, 0.113, 9.601], [4.814, 9.454, 11.593], [0.358, 5.767, 5.933], [9.938, 1.674, 10.362], [0.69, 8.872, 10.391], [5.62, 6.753, 7.395], [9.351, 6.058, 8.458], [1.999, 5.477, 10.249], [9.014, 4.915, 9.53], [4.083, 9.208, 5.918], [4.556, 5.096, 9.744], [4.192, 8.152, 12.381], [9.804, 0.37, 7.152], [9.615, 7.415, 9.228], [4.896, 7.964, 5.193], [0.142, 5.61, 7.554], [4.504, 1.344, 7.916], [4.3, 1.984, 13.056], [0.367, 7.735, 12.97], [0.369, 1.413, 7.856], [4.37, 0.25, 5.494], [5.337, 5.512, 11.09], [9.456, 5.36, 5.197], [2.616, 8.519, 12.249], [3.315, 7.041, 8.499], [0.988, 8.801, 11.957], [4.368, 2.99, 11.794], [8.207, 6.273, 7.344], [3.06, 4.377, 6.252], [7.349, 2.369, 6.941], [8.496, 2.131, 19.454], [10.315, 5.42, 23.558], [6.818, 8.227, 23.614], [10.311, 6.853, 17.187], [1.568, 9.378, 23.183], [10.317, 0.17, 23.559], [8.565, 4.128, 23.187], [6.723, 1.244, 20.022], [1.567, 7.908, 21.792], [1.565, 5.384, 21.6], [3.315, 5.42, 23.554], [0.874, 5.134, 17.568], [8.36, 1.018, 17.796], [3.317, 1.544, 22.084], [3.666, 2.599, 15.762], [8.568, 9.377, 23.187], [6.813, 2.978, 23.614], [6.816, 1.541, 22.089], [1.566, 4.128, 23.182], [8.564, 2.657, 21.801], [4.759, 8.186, 13.885], [3.317, 6.794, 22.084], [6.864, 7.611, 17.943], [5.075, 10.634, 21.601], [5.352, 3.958, 17.752], [3.317, 8.23, 23.609], [5.072, 5.384, 21.602], [5.067, 4.128, 23.184], [5.613, 9.001, 18.633], [10.793, 10.141, 18.203], [3.493, 8.07, 18.358], [8.567, 7.907, 21.798], [3.118, 9.763, 19.271], [10.25, 6.373, 19.829], [8.566, 5.381, 21.604], [3.748, 2.658, 17.856], [1.545, 0.698, 19.304], [8.512, 5.214, 19.513], [5.069, 7.908, 21.796], [10.314, 1.542, 22.087], [8.094, 5.241, 14.41], [6.792, 6.572, 19.74], [10.581, 8.572, 16.064], [9.567, 3.7, 19.002], [8.566, 10.632, 21.604], [4.566, 6.885, 15.526], [6.816, 5.418, 23.561], [10.301, 1.454, 20.043], [5.391, 0.734, 14.95], [1.604, 7.384, 18.179], [1.565, 10.633, 21.6], [6.748, 1.269, 16.42], [10.32, 8.23, 23.61], [5.053, 0.219, 19.532], [5.07, 9.378, 23.185], [1.564, 2.657, 21.793], [1.649, 5.607, 19.352], [7.368, 3.081, 16.008], [7.016, 3.907, 19.743], [7.802, 10.209, 15.759], [6.818, 6.792, 22.088], [5.067, 2.659, 21.795], [10.316, 6.793, 22.086], [6.817, 0.168, 23.563], [3.318, 0.171, 23.553], [3.638, 8.477, 16.438], [3.314, 2.98, 23.608], [8.251, 5.779, 17.488], [5.149, 5.087, 19.343], [3.546, 1.623, 19.868], [10.317, 2.98, 23.612], [4.895, 6.541, 17.81], [1.998, 8.512, 14.86], [8.336, 7.99, 14.09], [2.676, 0.485, 14.335], [6.876, 5.723, 10.793], [10.396, 0.718, 15.612], [9.385, 6.636, 13.736], [5.381, 5.03, 15.177], [10.418, 6.106, 15.296], [1.347, 2.845, 14.129], [6.631, 7.112, 16.038], [7.07, 4.954, 15.884], [0.667, 1.208, 14.02], [9.507, 9.972, 16.869], [1.892, 1.935, 17.853], [6.825, 9.529, 13.739], [1.683, 4.522, 15.523], [3.214, 4.25, 19.115], [2.805, 6.34, 14.958], [5.196, 1.169, 17.731], [8.732, 8.371, 17.804], [3.04, 0.437, 11.641], [0.285, 3.797, 11.715]]}, "run_times": ["melt and quench of 2 cells with the learned potential PET-MAD, 64 runs (166 atoms): 2,098 to 5,606 s each on 4 vCPUs (AMD EPYC, Intel Xeon).", "r²SCAN relaxation, 128 runs (166 atoms): 123 to 838 s each on 16 vCPUs (AMD EPYC, Intel Xeon).", "HSE06 single point, 4 runs (166 atoms): 647 to 908 s each on 16 vCPUs (AMD EPYC, Intel Xeon)."]}